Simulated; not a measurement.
{"formula": "MgV2O2(PO4)2", "space_group": "P1", "property": "orbital make-up of the electronic states", "method": {"name": "r²SCAN+U (U = 1 eV on V), with Löwdin's projections of the states", "program": "our DFT code", "known_error": "In our tests on eleven compounds of Cr to Ni, VASP's U, which acts on other orbitals than our DFT code's, gave the d states 1 to 9 points more of the valence edge, in one made the lowest empty state another band's, and moved the d states' centre up by up to 0.4 eV and the anion's p down by up to 0.6 in the five where those were compared, while another choice of orbitals often changes a share by 10 to 60% of itself."}, "notes": ["Our DFT code projects the states on free atoms' orbitals, made orthogonal by Löwdin's method, and our own script averages over energy, so counts and shares are approximate.", "A shell's centre is the mean energy of the middle 80% of its filled states, over all its element's atoms, and its marks are the means around their 10% and 90% points. Its count includes its share of the bonds, so a formally empty shell has one too.", "What a shell has below the lowest energy that is counted, as in the 2s bands of N, O and F, is left out, so its count can be short.", "Energies are from the valence-band top, and states are counted down to −12 eV. A shell may have gaps between its marks, so its centre is a mean and needn't be a level. Weight in a distant band can pull a mark far out, and the centre too.", "The U lowers the filled states of the shell that it acts on and raises the empty ones, so these figures depend on its size.", "The shares of the highest filled and the lowest empty state are means over any states that are degenerate with them. Those within 0.3 eV can differ, since a flatter band nearby can outweigh that state.", "The rest of the states lies in shells that aren't named, such as most elements' outer s, or in no orbital, as between the atoms. Most metals' empty p shells aren't projected on, so their neighbours' counts and shares take in part of that weight.", "The remaining notes are on the crystal's structure and ground state.", "r²SCAN+U can choose the wrong magnetic order, or give one to a crystal that really has none.", "A U can give moments to a compound with one d electron that really has none, as it does the metal SrVO₃, and VO₂, whose ions really pair."], "caution": "The crystal's structure or ground state is in some doubt; see the notes after the results.", "values": {"filled_shells": {"V 3d": {"electrons_per_atom": 2.9, "centre_eV": -3.71, "lower_mark_eV": -7.0, "upper_mark_eV": -0.3}, "P 3p": {"electrons_per_atom": 1.0, "centre_eV": -6.52, "lower_mark_eV": -7.5, "upper_mark_eV": -3.6}, "O 2p": {"electrons_per_atom": 5.0, "centre_eV": -4.17, "lower_mark_eV": -7.4, "upper_mark_eV": -1.9}}, "shares_within_0.3_eV_of_the_valence_band_top_percent": {"V 3d": 64, "O 2p": 33, "P 3p": 1, "the rest": 2}, "shares_within_0.3_eV_of_the_conduction_band_bottom_percent": {"V 3d": 81, "O 2p": 16, "P 3p": 1, "the rest": 2}, "shares_of_the_highest_filled_state_percent": {"V 3d": 63, "O 2p": 35, "the rest": 2}, "shares_of_the_lowest_empty_state_percent": {"V 3d": 82, "O 2p": 15, "P 3p": 1, "the rest": 2}, "other_spins_edge_below_the_valence_band_top_eV": 1.33, "other_spins_edge_above_the_conduction_band_bottom_eV": 0.83, "top_and_bottom_have_opposite_spins": false}, "structure": {"cell": {"a": 5.191, "b": 5.318, "c": 6.967, "alpha": 107.39, "beta": 107.39, "gamma": 97.47}, "sites": [["Mg", "1a", 0, 0, 0], ["V", "1a", 0.7465, 0.3701, 0.7959], ["V", "1a", 0.7431, 0.4009, 0.308], ["P", "1a", 0.08, 0.0162, 0.5346], ["P", "1a", 0.4232, 0.7467, 0.0335], ["O", "1a", 0.0549, 0.7128, 0.4342], ["O", "1a", 0.1155, 0.6382, 0.8826], ["O", "1a", 0.3809, 0.1558, 0.6813], ["O", "1a", 0.4276, 0.0519, 0.1293], ["O", "1a", 0.4903, 0.6052, 0.1947], ["O", "1a", 0.6312, 0.7173, 0.9126], ["O", "1a", 0.6759, 0.4284, 0.5303], ["O", "1a", 0.8449, 0.3234, 0.0402], ["O", "1a", 0.906, 0.0606, 0.6851], ["O", "1a", 0.985, 0.1319, 0.353]], "relaxed_in": "r²SCAN+U (U = 1 eV on V)", "starting_structure": "a calculated one from the Materials Project"}, "ground_state": {"method": "r²SCAN+U", "program": "our DFT code", "energy_above_hull_meV_per_atom": 33, "magnetic_order": "ferromagnetic", "kind_of_order_is_decided_in_this_method": false}, "notes_on_the_results": {"notes": ["The remaining notes are on the crystal's structure and ground state.", "The crystal lies 33 meV per atom above another structure of this formula, one built by analogy with a form of NiV₂P₂O₁₀, in space group P2_1/c.", "The magnetic order is undecided, since the lowest states are too close to rank with confidence.", "The gap depends on the order: in r²SCAN+U and on the same k-points, another state, with opposed spins and no net moment, has a gap that is 0.18 eV wider.", "The electrons with a U may settle in several states, and this is the lowest that a search found in this cell."]}, "run_times": {"this_property": ["Our DFT code, r²SCAN+U single point with density of states (15 atoms, 180 k-points, 1,188-point k-mesh for the density of states, spin-polarised): 3.1 min on 16 vCPUs (AMD EPYC)."]}}